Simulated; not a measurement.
{"formula": "TaB2", "space_group": "P6/mmm", "property": "dilute substitutional solute", "of": {"solute": "N", "on_the_site_of": "B"}, "method": {"name": "r²SCAN supercell, relaxed in a fixed cell and corrected for its strain", "program": "dft", "known_error": "In pure non-magnetic metals, plain r²SCAN missed 22 measured heats of solution by 0.13 eV on average and up to 0.5, 32 changes of volume by 0.6 Å³ and up to 3.8, with transition metals' the worst, and 18 bindings with a vacancy by 0.07 eV and up to 0.2, and all three heats at saturation were 0.3 to 0.7 eV too high; no compound was checked."}, "notes": ["One atom of N took the place of one of B in a supercell of 81 atoms that repeats every 9.3 Å, and the atoms were relaxed in the fixed cell.", "No site between the atoms was calculated. Each relaxation kept its starting symmetry, so a lower form with less would have been missed. Zero-point motion and the entropy of vibrations are left out.", "Only the kinds of vacancy beside the solute were calculated, and the host's commonest may be another.", "The values leave out spin–orbit coupling."], "values": {"replaces": "B", "heat_of_solution_from_its_element_eV": 3.39, "chemical_potential_of_the_replaced_atom_for_that_heat_from_its_element_eV": -0.46, "heat_of_solution_at_saturation_eV": 5.69, "change_of_volume_Å3_per_solute_atom": 2.2, "strongest_binding_with_a_neighbouring_vacancy_eV": 0.93, "that_vacancy_is_of": "B"}, "structure": {"cell": {"a": 3.09, "c": 3.306}, "sites": [["Ta", "1a", 0, 0, 0], ["B", "2d", "1/3", "2/3", 0.5]], "relaxed_in": "r²SCAN", "starting_structure": "a measured one from the Crystallography Open Database"}, "ground_state": {"method": "r²SCAN", "program": "dft", "energy_above_hull_meV_per_atom": 65, "magnetic_order": "none"}, "notes_on_the_results": {"notes": ["Its heat of solution on B is 3.39 eV, counted from N₂ molecules. That is for the growth of the host that favours the solute most, with a chemical potential, counted from the element at 0 K, of −0.46 eV for B, in equilibrium with solid Ta₃B₄ from the Materials Project. At saturation the heat on B is 5.69 eV, with chemical potentials, counted from the elements at 0 K, of −2.30 eV for N and −0.46 eV for B, in equilibrium with solid Ta₃B₄ from the Materials Project and solid BN from the Materials Project. The higher that is, the less dissolves there. The other elements' sites weren't calculated, and may be cheaper. The host lies 65 meV per atom above its competing phases, which set the chemical potentials. Its own atoms' are on average that much higher, and one element's may be several times that, which would shift the heats.", "Relaxing moves the nearest atoms: 3 B by 0.10 Å inwards on average. By the cell's stress and the host's bulk modulus, each atom of N would swell the crystal by 2.2 Å³, or 24% of a mean atom's volume. No moment was put on the solute.", "Its binding energy with a vacancy of B at 1.78 Å is 0.93 eV, so they attract. There the N, which is on B, moves 0.14 Å away from the empty site. That is counted from the solute and the vacancy in cells of their own, with every cell corrected for its strain."]}, "run_times": {"this_property": ["Choice of a supercell: 3 s on 16 vCPUs (AMD EPYC).", "r²SCAN single point, 3 runs (3 atoms, 7,938 k-points): 9 to 10 s each on 4 vCPUs, summing to 29 s.", "r²SCAN single point, 6 runs: from 43 s (80 atoms, 3×3×3 k-mesh, spin-polarised) to 3.5 min (80 atoms, 294 k-points) on 16 vCPUs (AMD EPYC), summing to 9.0 min.", "r²SCAN relaxation in a fixed cell, 6 runs (3×3×3 k-mesh): from 27 s (81 atoms, 4 steps) to 47 s (80 atoms, 6 steps) on 16 vCPUs (AMD EPYC), summing to 3.7 min.", "Together these used 3.4 vCPU-hours.", "Its runs, timed or not, include those on the perfect crystal, but not any shared ones behind its elements' energies and its competing phases."]}}